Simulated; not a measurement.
{"formula": "Y", "space_group": "P6_3/mmc", "property": "sound speeds, the Debye temperature, and rough estimates of the thermal conductivity", "method": {"name": "Christoffel's equation for sound, starting from the crystal as relaxed in rev-vdW-DF2", "program": "VASP 6.6.1", "run_in": "rev-vdW-DF2", "by_quantity": ["Debye temperature, longitudinal speed of sound, transverse speed of sound: rev-vdW-DF2, from the elastic constants"], "in_general": "The elastic constants, from strained cells in the ground state's own method, give the speeds and the Debye temperature. Cahill's model gives the conductivity of a glass, and Slack's formula a rough one for the crystal, with no scattering calculated and the anharmonicity guessed from Poisson's ratio. In our test on 51 measured crystals, with r²SCAN's elastic constants, Slack's was typically off by a factor of 2.6, either way. The ground state's own program gives the stresses. Our own scripts fit the elastic constants to them, and apply the published formulas.", "as_run": ["These runs relaxed the crystal again, and strained it, with the PAW file Y_sv."]}, "values": {"longitudinal_sound_speed_of_a_polycrystal_in_km/s": 4.07, "shear_sound_speed_of_a_polycrystal_in_km/s": 2.37, "Debye_mean_of_the_sound_speeds_in_km/s": 2.63, "highest_sound_speed_in_any_direction_in_km/s": 4.25, "lowest_sound_speed_in_any_direction_in_km/s": 2.34, "acoustic_impedance_of_a_polycrystal_in_MRayl": 18.9, "Debye_temperature_from_the_elastic_constants_in_K": 248, "least_lattice_thermal_conductivity_at_300_K_by_Cahill's_model_in_W/(m_K)": 0.47, "lattice_thermal_conductivity_at_300_K_by_Slack's_formula_in_W/(m_K)": null}, "structure": {"cell": {"a": 3.619, "c": 5.616}, "sites": [["Y", "2c", "1/3", "2/3", 0.25]], "relaxed_in": "rev-vdW-DF2", "starting_structure": "a measured one from the Crystallography Open Database"}, "notes_on_the_results": {"notes": ["Sound, from the elastic constants by VASP's rev-vdW-DF2: in a polycrystal 4.07 km/s lengthwise and 2.37 in shear, from a bulk modulus of 42.2 GPa, a shear modulus of 26.2 GPa and a density of 4.65 g/cm³. Its acoustic impedance is 18.9 MRayl.", "The three waves' speeds in km/s are 4.04, 2.35 and 2.34 along a; 4.25, 2.34 and 2.34 along c. Over all directions they range from 2.34 to 4.25.", "Debye temperature: 248 K, from a mean speed of 2.63 km/s, which is over the single crystal's directions and weights the slowest waves most.", "Cahill's model gives 0.47 W/(m K) at 300 K for the conductivity that its lattice would have as a glass, which is roughly the least that it could have.", "In rev-vdW-DF2 it is a metal, whose electrons carry and scatter heat, so Slack's estimate is left out.", "These runs relaxed the crystal again, and strained it, with the PAW file Y_sv. The structure given here is from a relaxation with Y_sv_GW, and its volume is 0.4% larger than theirs."]}, "run_times": {"this_calculation": ["VASP, rev-vdW-DF2 single point for the elastic constants, 7 runs (light settings): from 15 s (2 atoms, 847 k-points) to 2.1 min (4 atoms, 378 k-points, spin-polarised) on 16 vCPUs (AMD EPYC), summing to 5.6 min.", "VASP, rev-vdW-DF2 relaxation for the elastic constants, 2 runs (2 atoms, 4 steps): 53 s (847 k-points) and 96 s (2,250 k-points) on 16 vCPUs (AMD EPYC).", "The learned potential PET-OMat, finite-difference Hessian to precondition DFT's relaxation for the elastic constants, 5 runs (2 atoms): 1 to 13 s each on 4 vCPUs (AMD EPYC), summing to 40 s.", "VASP, rev-vdW-DF2 relaxation in a fixed cell for the elastic constants, 4 runs (2 atoms, 7,935 k-points): from 97 s (1 step) to 9.0 min (3 steps) on 16 vCPUs, summing to 21 min.", "Together these used 7.7 vCPU-hours."]}}